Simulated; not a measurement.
{"formula": "Pb3Zn3PoO6(PO4)2", "space_group": "P321", "property": "relaxed structure and formation energy", "method": {"name": "r²SCAN", "program": "dft", "known_error": "On oxides and halides in our tests, it missed measured formation enthalpies by 0.07 eV per atom and volumes by 1% on average."}, "notes": ["A learned potential took the relaxation's first steps, and DFT finished it. No distortion of lower symmetry was looked for, except any that an order of spins or orbitals brings, so the crystal may be unstable against one.", "The values with spin–orbit coupling rest on a further run, with no atom moved. All the others leave it out. In our tests on four compounds of Pb, formation energies lay 0.12 eV per atom below measured enthalpies on average without the coupling, and 0.03 below with it.", "The hull is built from a list of measured and predicted phases of these elements, in the same method. Most of those were relaxed by a learned potential and then loosely by DFT, which in a few left the potential's cell as it was.", "Without spin–orbit coupling, which lowers free atoms of Tl, Pb, Bi and Po, the cohesive energy is too high.", "The density takes Po's mass number as 209.", "A label such as O1 counts that element's sites, in the structure's order.", "Our list of phases has no other structure of this formula, so none was compared.", "Nearly all the compounds of Po from which the hull is built are copies of like elements' compounds, so a missing competing phase is likelier than usual.", "Polonium has no stable isotope, so this crystal is radioactive."], "caution": "Some of these results are doubtful; see the notes after them.", "structure": {"cell": {"a": 8.452, "c": 5.233}, "sites": [["Pb", "3e", 0.4128, 0, 0], ["Zn", "3f", 0.7459, 0, 0.5], ["P", "2d", "1/3", "2/3", 0.447], ["Po", "1a", 0, 0, 0], ["O", "2d", "1/3", "2/3", 0.738], ["O", "6g", 0.0935, 0.2278, 0.7779], ["O", "6g", 0.1908, 0.7117, 0.3318]], "relaxed_in": "r²SCAN", "before_relaxation": {"source": "a guess, made by putting other elements into another crystal's structure, with its cell estimated from like compounds, by learned potentials and a fit to DFT's volumes", "space_group": "P321", "cell": {"a": 8.441, "c": 5.223}, "sites": [["Pb", "3e", 0.4155, 0, 0], ["Zn", "3f", 0.7464, 0, 0.5], ["P", "2d", "1/3", "2/3", 0.4471], ["Po", "1a", 0, 0, 0], ["O", "2d", "1/3", "2/3", 0.7384], ["O", "6g", 0.0922, 0.2295, 0.7742], ["O", "6g", 0.191, 0.7121, 0.3316]]}}, "values": {"formation_energy_eV_per_atom": -1.733, "energy_above_hull_meV_per_atom": 5, "cohesive_energy_eV_per_atom": 4.41, "band_gap_eV": 2.63, "gap_is_direct": false, "least_direct_gap_eV": 2.69, "density_g_per_cm3": 6.73, "volume_Å3_per_atom": 14.08, "magnetic_order": "none", "formation_energy_with_spin_orbit_eV_per_atom": -1.656, "band_gap_with_spin_orbit_eV": 2.59, "least_direct_gap_with_spin_orbit_eV": 2.65, "dimensions_of_bonding": 3, "is_polar": false, "nearest_neighbours_Å": {"P–O": 1.52, "Zn–O": 1.93, "Po–O": 2.04, "Pb–O": 2.38}, "neighbours": {"Pb": "8 O (2 at 2.38 and 6 at 2.81 to 2.89 Å, the nearest two 69° apart)", "Zn": "4 O (2 at 1.93 and 2 at 1.98 Å) [ZnO₄ tetrahedron, angles 102 to 132°]", "P": "4 O (1 at 1.52 and 3 at 1.56 Å)", "Po": "6 O at 2.04 Å [PoO₆ octahedron, angles 83 to 97°]", "O1": "1 P at 1.52 Å and 3 Pb at 2.89 Å", "O2": "1 Zn at 1.93 Å, 1 Po at 2.04 Å (Zn–O–Po 117°) and 1 Pb at 2.38 Å", "O3": "1 P at 1.56 Å, 1 Zn at 1.98 Å (P–O–Zn 131°) and 2 Pb at 2.81 and 2.82 Å"}, "shortest_distances_of_other_pairs_Å": {"Zn–Po": 3.39, "Pb–Po": 3.49, "Zn–Zn": 3.72, "Pb–Zn": 3.84}, "lowest_mixture_of_other_formulas": [{"formula": "Pb2Zn3Po2O6(PO4)2", "space_group": "P2_1/c", "share_of_atoms": 0.5, "formation_energy_eV_per_atom": -1.754, "structure_is_by_analogy": true}, {"formula": "Pb3(PO4)2", "space_group": "C2/c", "share_of_atoms": 0.283, "formation_energy_eV_per_atom": -2.068, "structure_is_from": "the Materials Project"}, {"formula": "ZnO", "space_group": "P6_3mc", "share_of_atoms": 0.13, "formation_energy_eV_per_atom": -1.636, "structure_is_from": "the Materials Project"}, {"formula": "PbO2", "space_group": "P4_2/mnm", "share_of_atoms": 0.065, "formation_energy_eV_per_atom": -0.964, "structure_is_from": "the Materials Project"}, {"formula": "O2", "space_group": "C2/m", "share_of_atoms": 0.022, "formation_energy_eV_per_atom": -0.028, "structure_is_from": "the Materials Project"}], "energy_above_that_mixture_meV_per_atom": 5}, "notes_on_the_results": {"notes": ["Through its 8 O, Pb shares edges with 4 Pb, 2 P and 1 Po, and corners with 6 Zn and 2 P. Through its 4 O, Zn shares corners with 6 Pb, 2 P and 2 Po. Through its 4 O, P shares edges with 3 Pb, and corners with 3 Pb and 3 Zn. Through its 6 O, Po shares edges with 3 Pb, and corners with 6 Zn.", "The formation energy is relative to fcc Pb, hcp Zn, black P (measured enthalpies usually start from red P or else from white P, which lies higher), simple cubic Po and O₂ molecules.", "The relaxed crystal is itself among the listed phases, one built by analogy with a form of Pb₃Zn₃P₂TeO₁₄.", "No moments survive from a start with parallel spins.", "The band gap is indirect, from a point near k = (0, 0, 0.17) to K. The least direct gap lies at a point near k = (0, 0, 0.21). Here k is in the reciprocal axes of the conventional cell.", "Spin–orbit coupling narrows the gap in r²SCAN little, if at all. In our tests on such compounds of Pb, Bi or Po, that gap was typically 20 to 30% narrower than HSE06's, which may itself be too wide."]}, "run_times": {"relaxation_and_ground_state": ["The learned potential PET-MAD, first guess at the structure, which DFT may not use (23 atoms): 14 s on 4 vCPUs (Intel Xeon).", "r²SCAN single point, 2 runs (23 atoms, 36 k-points): 31 s and 1.8 min (spin-polarised) on 4 vCPUs (Intel Xeon).", "r²SCAN single point (23 atoms, 175 k-points): 21 s on 16 vCPUs (Intel Xeon).", "r²SCAN relaxation (23 atoms, 36 k-points, 7 steps): 72 s on 16 vCPUs (Intel Xeon).", "r²SCAN single point with band energies, 2 runs (23 atoms, 36 k-points): 24 s (bands at 58 k-points) and 32 s (bands at 39 k-points) on 16 vCPUs (Intel Xeon).", "r²SCAN+SOC single point with band energies (23 atoms, 36 k-points, bands at 10 k-points): 2.6 min on 16 vCPUs (Intel Xeon).", "Together these used 92 vCPU-minutes."]}}